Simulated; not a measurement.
{"reaction": "MoCl3(OiPr)2 → MoCl2(OiPr)2 + Cl", "what": "Loss of Cl from trichlorodiisopropoxomolybdenum as a radical, in the gas", "ligands": {"OiPr": "isopropoxo"}, "about": "Each species is calculated as one uncharged molecule in vacuum, in its lowest form found, whatever its form in a real solid, liquid or vapour. Molecules are chosen to fill series, and some have never been made.", "series": ["Loss of Cl from MoCl3Z2 as a radical, in the gas", "Loss of Cl from MoClₙ(OiPr)₅₋ₙ as a radical, in the gas"], "method": {"program": "The DFT code, in Gaussian basis sets, with all electrons and scalar relativity (X2C).", "structures": "Shapes, conformers and spins were searched with the learned potential OrbMol-v2. The lowest few of each spin were then relaxed in PBE0-D3(BJ), which also gave the harmonic vibrations. That used x2c-TZVPPall on C and H, and the energies' basis on other atoms.", "energies": "Single points on those structures, each with a search for lower electronic states, in x2c-TZVPPall (quadruple zeta from K on) with added diffuse functions, and with no counterpoise correction. Open shells are unrestricted, and so is a singlet where that lowers it. Each species has the spin that is lowest in ωB97M-V, which is the main method. ωB97M(2) is a double hybrid. Its second-order term can fail badly for a partly filled d shell, above all in the first row.", "CCSD(T)": "On restricted Hartree–Fock orbitals, in x2c-TZVPPall, plus MP2's change on going to x2c-QZVPPall with added diffuse functions. Hf to Hg instead have cc-pwCVTZ-PP and cc-pwCVQZ-PP, with core potentials. The valence is correlated, with any shells just under it, and the rest is frozen. It isn't extrapolated to a complete basis.", "thermal_terms": "An ideal gas at 1 bar, of rigid rotors with PBE0-D3(BJ)'s unscaled harmonic vibrations. The entropy of modes under about 100 cm⁻¹ is damped by Grimme's formula. Only one conformer counts, so entropies and free energies of floppy molecules are rough. All the methods share these terms, and the spin–orbit shift.", "charges_and_bond_orders": "Intrinsic charges and spin populations come from the DFT code's own form of intrinsic atomic orbitals, and bond orders are Wiberg–Mayer indices in similar orbitals.", "spin_orbit_coupling": "Its shift is that of self-consistent two-component PBE0, in a triple-zeta basis with spin–orbit core potentials on heavy atoms. A light degenerate radical has its first-order lowering instead, and a free F, Cl or Br atom has its hydride's shift plus that lowering (an atom's from the DFT code's built-in PBE atom)."}, "check_against_measurements": "On 30 measured transition metals' bond enthalpies (nearly all to F, Cl or methyl, and none of them to Zr or Hf), ωB97M-V is off by a mean of 18 kJ/mol (4.8%), and passes the marks that were set beforehand. Its changes between like molecules are 23% off, and 47 of the 49 clear ones have the right sign. The other methods' mean errors are PBE0-D3(BJ) 3.7%, r²SCAN-D4 6.2%, ωB97M(2) 5.3%, CCSD(T) 3.8% on 25. CCSD(T)'s leaves out 1 case with a free Cu atom or opposed spins, withheld by a rule made after this check showed that such values can be far off.", "check_of_the_search": "Of 139 random reactions that were searched again, with 2.5 times the effort and other random starts, 0 of 263 species and 2 of 32 saddles came out over 4 kJ/mol lower. The largest fall in a barrier was 41 kJ/mol (13%). The reaction enthalpies moved by a mean of 0.1 kJ/mol (0.04%). That leaves out 1 whose repeat hadn't ended.", "products_less_reactants": {"enthalpy_at_298_K_kJ_per_mol": {"ωB97M-V": 260.4, "PBE0-D3(BJ)": 274.9, "r²SCAN-D4": 298.6, "ωB97M(2)": 282.1, "CCSD(T)": 270.1}, "agreement": "The 5 values agree on its sign. They span 38 kJ/mol, or 15% of ωB97M-V's.", "its_parts_kJ_per_mol": {"ωB97M-V electronic energy": 266.9, "spin–orbit shift": -3.8, "PBE0-D3(BJ) zero-point energy": -5.6, "heating to 298 K": 2.8}, "PBE0-D3(BJ)_entropy_at_298_K_J_per_mol_K": 144, "ωB97M-V_Gibbs_energy_at_1_bar_kJ_per_mol": {"298 K": 217, "500 K": 188, "700 K": 160}, "D3(BJ)_dispersion's_part_of_PBE0's_value_kJ_per_mol": 11.3}, "the_broken_bond_in_PBE0-D3(BJ)": {"ligand": "Cl", "distances_Å": {"Mo–Cl": 2.376}, "bond_order": 0.66, "relaxed_force_constant_N_per_m": 153, "ligand's_intrinsic_charge_e": -0.46, "ligand's_Bader_charge_e": -0.58, "electronic_energy_to_part_the_unrelaxed_fragments_kJ_per_mol": 376, "their_relaxation_afterwards_kJ_per_mol": {"the rest": -95, "the ligand": 0}}, "ceilings_on_the_rate": {"method": "A rough ceiling, as no path was searched: the equilibrium constant, times the rate at which the two products would rejoin if every collision of hard spheres 5 Å across did so, and at most kT/h. A barrier to rejoining, a change of spin or the need to line up makes the real rate lower, perhaps by powers of ten. It's the forward rate alone, in the high-pressure limit, so a small molecule at a reactor's pressure can be far slower, and a surface far faster. The rates aren't checked against measurements, and an error of 10 kJ/mol changes one 8-fold at 300 °C. The methods share their entropies, whose error can be tenfold too, and isn't in the spread.", "200 °C": {"log10_of_the_rate_per_s": {"ωB97M-V": -11.4, "PBE0-D3(BJ)": -13.0, "r²SCAN-D4": -15.6, "ωB97M(2)": -13.8, "CCSD(T)": -12.5}, "spread_across_methods_in_powers_of_ten": 4.2, "in_ωB97M-V": {"set_by": "the products' parting", "ΔH_kJ_per_mol": 260, "log10_of_the_prefactor_of_exp(−ΔH/RT)_per_s": 17.3}}, "300 °C": {"log10_of_the_rate_per_s": {"ωB97M-V": -6.4, "PBE0-D3(BJ)": -7.8, "r²SCAN-D4": -9.9, "ωB97M(2)": -8.4, "CCSD(T)": -7.3}, "spread_across_methods_in_powers_of_ten": 3.5, "in_ωB97M-V": {"set_by": "the products' parting", "ΔH_kJ_per_mol": 260, "log10_of_the_prefactor_of_exp(−ΔH/RT)_per_s": 17.3}}, "400 °C": {"log10_of_the_rate_per_s": {"ωB97M-V": -2.9, "PBE0-D3(BJ)": -4.1, "r²SCAN-D4": -5.9, "ωB97M(2)": -4.6, "CCSD(T)": -3.7}, "spread_across_methods_in_powers_of_ten": 3.0, "in_ωB97M-V": {"set_by": "the products' parting", "ΔH_kJ_per_mol": 260, "log10_of_the_prefactor_of_exp(−ΔH/RT)_per_s": 17.2}}}, "species": [{"species": "MoCl3(OiPr)2", "name": "trichlorodiisopropoxomolybdenum", "formula": "C6H14Cl3MoO2", "spin": "doublet", "⟨S²⟩_in_ωB97M-V": 0.755, "starts_relaxed": {"by the learned potential": 32, "by DFT, until clearly higher": 3}, "in_PBE0-D3(BJ)": {"bonds_to_the_centre": [{"ligand": "Cl", "count": 1, "distances_Å": {"Mo–Cl": 2.32}, "bond_order": 0.76, "relaxed_force_constant_N_per_m": 199, "ligand's_intrinsic_charge_e": -0.41}, {"ligand": "Cl", "count": 1, "distances_Å": {"Mo–Cl": 2.251}, "bond_order": 0.96, "relaxed_force_constant_N_per_m": 252, "ligand's_intrinsic_charge_e": -0.29}, {"ligand": "Cl", "count": 1, "distances_Å": {"Mo–Cl": 2.376}, "bond_order": 0.66, "relaxed_force_constant_N_per_m": 153, "ligand's_intrinsic_charge_e": -0.46}, {"ligand": "OiPr", "count": 2, "distances_Å": {"Mo–O": 1.802}, "bond_order": 1.12, "relaxed_force_constant_N_per_m": 438, "ligand's_intrinsic_charge_e": -0.15}], "angles_degrees": {"Cl–Mo–Cl": [91, 94, 175], "Cl–Mo–O": [86, 92, 110], "O–Mo–O": [139]}, "centre's_charge_e": {"intrinsic": 1.46, "Bader": 2.34}, "centre's_intrinsic_spin_population": 0.87, "dipole_moment_D": 4.55, "highest_filled_level_eV": -6.75, "orbital_gap_eV": 3.23, "zero_point_energy_kJ_per_mol": 527.4, "entropy_at_298_K_J_per_mol_K": 570, "strongest_harmonic_infrared_bands_[cm⁻¹,km/mol]": [[376, 158], [633, 161], [1002, 614], [1037, 117], [1120, 154]], "atoms_Å": "Mo 0.000 0.000 0.000; Cl 1.557 -0.869 -1.485; Cl 1.551 0.985 1.300; Cl -1.751 0.794 1.395; C -1.288 3.053 -2.496; C -1.766 1.902 -1.641; C -2.726 0.976 -2.352; O -0.620 1.165 -1.228; H -2.137 3.677 -2.777; H -0.573 3.667 -1.949; H -0.810 2.684 -3.405; H -2.223 2.271 -0.716; H -3.055 0.178 -1.684; H -3.607 1.532 -2.674; H -2.253 0.534 -3.231; C -0.773 -3.593 1.923; C -1.432 -2.418 1.239; C -2.439 -2.815 0.184; O -0.404 -1.637 0.638; H -0.282 -4.238 1.192; H -1.528 -4.178 2.452; H -0.031 -3.253 2.644; H -1.905 -1.757 1.974; H -3.231 -3.414 0.636; H -2.897 -1.931 -0.261; H -1.962 -3.404 -0.600"}}, {"species": "MoCl2(OiPr)2", "name": "dichlorodiisopropoxomolybdenum", "formula": "C6H14Cl2MoO2", "spin": "triplet", "⟨S²⟩_in_ωB97M-V": 2.009, "spins_tried": ["singlet", "triplet"], "electronic_energies_of_other_low_spins_over_this_one_kJ_per_mol": {"broken-symmetry singlet (a mixture of spins, with ⟨S²⟩ = 0.98 in ωB97M-V)": {"ωB97M-V": 34.4, "PBE0-D3(BJ)": 34.6, "r²SCAN-D4": 39.1, "ωB97M(2)": 35.8}}, "starts_relaxed": {"by the learned potential": 74, "by DFT, until clearly higher": 7}, "in_PBE0-D3(BJ)": {"bonds_to_the_centre": [{"ligand": "Cl", "count": 1, "distances_Å": {"Mo–Cl": 2.289}, "bond_order": 0.88, "relaxed_force_constant_N_per_m": 228, "ligand's_intrinsic_charge_e": -0.4}, {"ligand": "Cl", "count": 1, "distances_Å": {"Mo–Cl": 2.277}, "bond_order": 0.86, "relaxed_force_constant_N_per_m": 238, "ligand's_intrinsic_charge_e": -0.41}, {"ligand": "OiPr", "count": 2, "distances_Å": {"Mo–O": 1.844}, "bond_order": 1.02, "relaxed_force_constant_N_per_m": 416, "ligand's_intrinsic_charge_e": -0.28}], "angles_degrees": {"Cl–Mo–Cl": [101], "Cl–Mo–O": [101, 118], "O–Mo–O": [114]}, "centre's_charge_e": {"intrinsic": 1.37, "Bader": 2.07}, "centre's_intrinsic_spin_population": 1.77, "dipole_moment_D": 3.45, "highest_filled_level_eV": -6.19, "orbital_gap_eV": 4.03, "zero_point_energy_kJ_per_mol": 521.8, "entropy_at_298_K_J_per_mol_K": 549, "strongest_harmonic_infrared_bands_[cm⁻¹,km/mol]": [[659, 140], [980, 423], [1006, 134], [1124, 138], [3139, 137]], "atoms_Å": "Mo 0.000 0.000 0.000; Cl 1.235 1.927 -0.039; Cl -0.851 0.082 2.110; C -0.401 1.213 -3.494; C -1.356 1.367 -2.332; C -2.808 1.336 -2.751; O -1.154 0.291 -1.408; H -0.559 2.012 -4.221; H 0.633 1.265 -3.151; H -0.560 0.254 -3.991; H -1.143 2.303 -1.806; H -3.035 0.400 -3.264; H -3.020 2.164 -3.430; H -3.463 1.424 -1.884; C 2.985 -0.907 -2.025; C 2.714 -1.207 -0.568; C 3.288 -2.532 -0.119; O 1.299 -1.260 -0.351; H 2.578 0.067 -2.298; H 2.531 -1.671 -2.660; H 4.059 -0.891 -2.214; H 3.117 -0.400 0.052; H 2.880 -3.346 -0.721; H 4.374 -2.528 -0.232; H 3.049 -2.721 0.928"}}, {"species": "Cl", "name": "chlorine atom", "formula": "Cl", "smiles": "[Cl]", "spin": "doublet", "⟨S²⟩_in_ωB97M-V": 0.752}], "run_times": ["search over shapes, conformers and spins, with the learned potential OrbMol-v2, 2 runs (25 to 26 atoms): 136 to 450 s each on 4 vCPUs (AMD EPYC).", "PBE0-D3(BJ) relaxations and vibrations, in the DFT code, 2 runs (25 to 26 atoms): 1,571 to 3,170 s each on 16 vCPUs (AMD EPYC).", "single points in four functionals, with PBE0's charges and bond orders, in the DFT code, 3 runs (25 to 26 atoms): 293 to 733 s each on 16 vCPUs (AMD EPYC).", "PBE0-D3(BJ) relaxations and vibrations, in the DFT code (1 atoms): 5 s on 4 vCPUs (Intel Xeon).", "single points in four functionals, with PBE0's charges and bond orders, in the DFT code (1 atoms): 7 s on 4 vCPUs (Intel Xeon).", "PBE0 single points without and with spin–orbit coupling, in the DFT code, 2 runs (25 to 26 atoms): 339 to 433 s each on 8 vCPUs (AMD EPYC).", "CCSD(T) in a triple-zeta basis, and MP2 in a quadruple-zeta one, in the DFT code, 2 runs (25 to 26 atoms): 150 to 215 s each on one H200.", "PBE0 single points without and with spin–orbit coupling, in the DFT code (2 atoms): 3 s on 4 vCPUs (AMD EPYC).", "CCSD(T) in a triple-zeta basis, and MP2 in a quadruple-zeta one, in the DFT code (1 atoms): 4 s on 4 vCPUs (AMD EPYC).", "PBE0-D3(BJ) single points of the two unrelaxed fragments, in the DFT code (25 atoms): 56 s on 8 vCPUs (AMD EPYC)."]}